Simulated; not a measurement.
{"formula": "Y3RuAu2", "space_group": "P4/mmm", "property": "Mössbauer parameters", "of": {"nucleus": "197Au"}, "method": {"name": "r²SCAN", "program": "dft", "known_error": "Those of linear gold(I) were 11 to 38% too small, and those of square-planar gold(III) up to 1.9 mm/s off, most of all where the measured one is near zero."}, "notes": ["Spin–orbit coupling is left out, which can move the gradients at and beside Au. In our tests it moved some heavy elements' by next to nothing, and Bi's in Bi₂Se₃ by over half.", "The line was fitted to shifts from −1.47 to +2.45 mm/s, so one outside that range may be further off."], "structure": {"cell": {"a": 3.492, "c": 10.752}, "sites": [["Y", "1a", 0, 0, 0], ["Y", "2g", 0, 0, 0.3466], ["Ru", "1d", 0.5, 0.5, 0.5], ["Au", "2h", 0.5, 0.5, 0.1722]], "relaxed_in": "r²SCAN", "starting_structure": "a calculated one from the Alexandria database"}, "values": {"sites": {"Au": {"isomer_shift_mm_per_s": null, "quadrupole_splitting_mm_per_s": -0.54, "Vzz_1e21_V_per_m2": -5.11, "asymmetry": 0, "Vzz_axis": "along c"}}}, "ground_state": {"method": "r²SCAN", "program": "dft", "energy_above_hull_meV_per_atom": 19, "magnetic_order": "none"}, "notes_on_the_results": {"notes": ["The parameters are for atoms at rest. Velocities are for the γ ray of 77.3 keV. The splitting has the sign of eQVzz, for the ground level's tabulated quadrupole moment Q of +547 mb (Stone, IAEA, INDC(NDS)-0833, 2021).", "At Au the isomer shift comes out as +6.18 mm/s.", "By Löwdin's projections in the DFT code, Au's d orbitals hold 9.61 electrons, and dxy + dx²−y² − (dxz + dyz)/2 − dz² is +0.01, with z along the axis of Vzz. These counts move charge from anions to cations, so they compare only between sites with like neighbours, and to about 0.03 electron. A positive imbalance makes Vzz more positive, but uneven p orbitals, which aren't counted, often outweigh it.", "The isomer shift is against a source in Pt, from the density at the nucleus by a straight line that is fitted to the measured shifts of 12 sites. It misses those by nearly a fifth of their range, so the shift isn't given as a value."]}, "run_times": {"this_property": ["r²SCAN single point with electric field gradients (6 atoms, 2,890 k-points): 1.7 min on 4 vCPUs (Intel Xeon).", "r²SCAN single point with electric field gradients on a coarser k-mesh as a check (6 atoms, 1,352 k-points): 20 s on 4 vCPUs (Intel Xeon).", "r²SCAN single point (6 atoms, 726 k-points): 15 s on 4 vCPUs (AMD EPYC).", "Together these used 9.2 vCPU-minutes."]}}